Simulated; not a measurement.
{"formula": "SrBi6V4O20", "space_group": "P-1", "property": "Seebeck coefficient against doping and temperature", "of": {"carriers": "electrons"}, "method": {"name": "Boltzmann equation at a constant relaxation time, on HSE06's bands with spin–orbit coupling, as our own script fitted them to its levels and r²SCAN's", "program": "The DFT code and BoltzTraP2 26.3.1", "known_error": "In our only tests with gaps over 1 eV in r²SCAN, on three oxides and TiCoSb, whose gaps reach 2.2 eV, it fell short of all 14 measured coefficients, typically by a third. Our checks add no k-points between the lines that a note describes, so a value can occasionally be off by several times what they show, above all where many bands cross near an edge, as in a supercell."}, "notes": ["Each mass is that of one parabolic band with as many electrons and the same conductivity or Seebeck coefficient.", "The values without an axis are for grains of all orientations side by side. In so low a symmetry the axes are the conductivity's principal ones, which are found anew at each doping and temperature.", "While one sign of carrier conducts, the coefficient depends on how the relaxation time changes with energy, and not on its length. The second set of values has scattering in proportion to the density of states, which in doped crystals missed measurements by more, nearly always falling short, and sometimes had the wrong sign.", "The highest power factor is sought among the dopings of 10¹⁷ to 10²¹ per cm³ that give the coefficient the carriers' own sign, and leave the Fermi level within 0.5 eV of the gap.", "Doping only moves the Fermi level in the static crystal's bands, which is crude at 10²¹ per cm³. Phonon drag and polarons are left out, and whether the crystal can be so doped or so heated isn't calculated.", "The remaining notes are on the crystal's structure and ground state.", "With spin–orbit coupling a gap in r²SCAN is usually too narrow, so it needn't be nearer the real one than the gap without."], "caution": "Some of these results are doubtful; see the notes after them.", "values": {"net_doping_per_cm3": [1e+18, 1e+19, 1e+20, 1e+21], "seebeck_coefficient_microvolt_per_K": {"300 K": [-714, -516, -317, -111], "600 K": [-750, -552, -353, -150], "900 K": [-776, -577, -378, -178]}, "seebeck_coefficient_with_scattering_by_density_of_states_microvolt_per_K": {"300 K": [-710, -512, -315, -132], "600 K": [-773, -574, -376, -179], "900 K": [-797, -598, -400, -199]}, "seebeck_coefficient_by_axis_microvolt_per_K": {"best conducting": {"300 K": [-710, -512, -313, -108], "600 K": [-745, -547, -348, -144], "900 K": [-770, -572, -373, -173]}, "second": {"300 K": [-717, -519, -320, -115], "600 K": [-756, -557, -358, -156], "900 K": [-781, -583, -384, -182]}, "third": {"300 K": [-719, -521, -321, -114], "600 K": [-753, -554, -355, -152], "900 K": [-779, -581, -382, -182]}}, "conductivity_over_relaxation_time_1e18_per_ohm_m_s": {"300 K": [0.0047, 0.047, 0.46, 3.8], "600 K": [0.003, 0.03, 0.3, 2.6], "900 K": [0.0024, 0.023, 0.23, 2.1]}, "conductivity_over_relaxation_time_by_axis_1e18_per_ohm_m_s": {"best conducting": {"300 K": [0.0069, 0.069, 0.68, 5.4], "600 K": [0.0043, 0.043, 0.43, 3.6], "900 K": [0.0033, 0.033, 0.32, 2.9]}, "second": {"300 K": [0.0043, 0.043, 0.42, 3.5], "600 K": [0.0029, 0.029, 0.28, 2.5], "900 K": [0.0023, 0.023, 0.23, 2.0]}, "third": {"300 K": [0.0029, 0.029, 0.28, 2.4], "600 K": [0.0019, 0.019, 0.19, 1.6], "900 K": [0.0015, 0.015, 0.15, 1.3]}}, "fermi_level_above_the_conduction_band_bottom_eV": {"300 K": [-0.17, -0.11, -0.05, 0.02], "600 K": [-0.38, -0.26, -0.14, -0.01], "900 K": [-0.6, -0.42, -0.24, -0.04]}, "conductivity_mass_in_electron_masses": {"300 K": [6.0, 6.0, 6.1, 7.5], "600 K": [9.3, 9.3, 9.4, 11], "900 K": [12, 12, 12, 14]}, "seebeck_mass_in_electron_masses": {"300 K": [5.5, 5.5, 5.4, 4.1], "600 K": [3.7, 3.6, 3.6, 3.0], "900 K": [3.0, 3.0, 2.9, 2.6]}, "highest_power_factor_over_relaxation_time_1e10_W_per_m_K2_s": {"300 K": 6.6, "600 K": 6.3, "900 K": 6.6}, "doping_at_that_power_factor_per_cm3": {"300 K": 4e+20, "600 K": 6e+20, "900 K": 8e+20}, "seebeck_coefficient_at_that_power_factor_microvolt_per_K": {"300 K": -192, "600 K": -198, "900 K": -195}, "gap_of_these_bands_eV": 3.79}, "structure": {"cell": {"a": 7.149, "b": 7.95, "c": 9.384, "alpha": 106.65, "beta": 93.75, "gamma": 112.68}, "sites": [["Sr", "1a", 0, 0, 0], ["Bi", "2i", 0.2008, 0.7104, 0.6705], ["Bi", "2i", 0.3438, 0.1264, 0.519], ["Bi", "2i", 0.4235, 0.7913, 0.0713], ["V", "2i", 0.0533, 0.275, 0.7596], ["V", "2i", 0.3446, 0.3945, 0.2607], ["O", "2i", 0.0529, 0.791, 0.4258], ["O", "2i", 0.1059, 0.2439, 0.2741], ["O", "2i", 0.1296, 0.8314, 0.1447], ["O", "2i", 0.1692, 0.5254, 0.837], ["O", "2i", 0.2318, 0.1804, 0.7575], ["O", "2i", 0.3345, 0.9097, 0.8959], ["O", "2i", 0.3541, 0.3048, 0.0751], ["O", "2i", 0.3745, 0.6313, 0.3143], ["O", "2i", 0.4453, 0.9636, 0.6281], ["O", "2i", 0.4691, 0.6257, 0.6305]], "relaxed_in": "r²SCAN", "starting_structure": "a calculated one from the Materials Project"}, "ground_state": {"method": "r²SCAN", "program": "dft", "energy_above_hull_meV_per_atom": 0, "magnetic_order": "none"}, "notes_on_the_results": {"notes": ["The electrons are so heavy that they may hop rather than move in bands, which the calculation assumes.", "The bands are r²SCAN's, corrected by a fit to HSE06's own levels at 37 k-points. Near the edges the fit misses a point that is left out of it by about 4 meV, on average.", "The bands have a gap of 3.79 eV, against a gap of 2.99 eV in r²SCAN with spin–orbit coupling.", "Within 0.3 eV of their bottom, the conduction bands have minima at a point near k = (0.18, 0.47, −0.35) (2 valleys) and at a point near k = (0.02, 0.37, −0.25) (2 valleys, 0.13 eV higher). Here k is in the reciprocal axes of the conventional cell. Valleys with a barrier of under 15 meV between them count as one. Where two bands cross, the interpolation can make the crossing look like a valley.", "The sums count the calculated bands' states within 1.2 eV of the band edges, with BoltzTraP2's limit on the Fermi function's argument (fd._FD_XMAX) set to 60. For the second set, our script finds the mean squared velocity at each energy in bins of 0.005 meV, on up to eight randomly shifted k-meshes.", "BoltzTraP2 interpolated the bands from 1,211 k-points that symmetry leaves distinct, and misses further points near the edges by about 1 meV. The crystal's lattice planes lie up to 8.8 Å apart, so each k-point near a band edge was put on a line of 16 across the zone, at right angles to those planes. As a check, the sums were repeated with lines of half as many, and with a Fourier series that is smoother from one line to the next, each time with other random shifts. That changes the given tables of Seebeck coefficients and conductivities by 1% or less, with a coefficient's size taken as at least 86 μV/K and at most 500.", "The remaining notes are on the crystal's structure and ground state.", "The ground state's band edges weren't searched for again with spin–orbit coupling, so its gap with that may be too wide.", "Without spin–orbit coupling, a wide gap in r²SCAN of an oxide of Bi is typically within about 10% of the measured edge of absorption."]}, "run_times": {"this_property": ["r²SCAN+SOC single point with band energies, 6 runs (31 atoms, 24 k-points): from 36 s (bands at 7 k-points) to 88 s (bands at 40 k-points) on 16 vCPUs (AMD EPYC), summing to 7.5 min.", "Gaussian-process model of a hybrid's correction to the bands, 3 runs: 2 s each on 4 vCPUs (AMD EPYC), summing to 6 s.", "HSE06+SOC single point with band energies, 5 runs (31 atoms, 12 k-points, bands at 6 k-points, light settings): 1.8 to 2.9 min each on 32 vCPUs, summing to 12 min.", "r²SCAN+SOC single point with band energies, 20 runs (31 atoms, 24 k-points): from 78 s to 8.2 min (both of those: bands at 54 k-points) on 16 vCPUs (Intel Xeon), summing to 66 min.", "BoltzTraP2, band interpolation and Boltzmann transport, 3 runs (31 atoms, 19 bands): from 37 s (607 irreducible k-points) to 42 s (1,211 irreducible k-points) on 4 vCPUs (Intel Xeon), summing to 2.0 min.", "BoltzTraP2, band interpolation and search for valleys (31 atoms, 19 bands, 147 irreducible k-points): 4 s on 4 vCPUs (Intel Xeon).", "Together these used 26 vCPU-hours."]}}